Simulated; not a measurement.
{"formula": "MnCoRh2", "space_group": "P4/mmm", "property": "electric field gradients and quadrupole couplings", "method": {"name": "r²SCAN", "program": "dft", "known_error": "In our tests on 74 crystals, none a known magnet or with a U, 83 quadrupole couplings lay typically 10% from the measured ones, but small ones can be far off, and in four salts with nearly degenerate d orbitals Fe's Mössbauer splittings were mostly 1.6 to 3 times too large."}, "notes": ["The gradients are for atoms at rest. Vzz is the tensor's principal value of largest size. A coupling is the size of eQVzz/h, for the isotope's tabulated quadrupole moment Q (Stone, IAEA, INDC(NDS)-0833, 2021).", "The gradients are those of the magnetic state, whose order, uneven filling of the orbitals or slight distortion can give a site a gradient or an asymmetry that the structure's symmetry forbids. Where it makes a site's atoms differ, the largest is given. An NQR line leaves out the hyperfine field of that order, which would split it.", "The remaining notes are on the crystal's structure and ground state.", "r²SCAN puts the magnetic metals Cr, Fe and Co too low in energy beside many of their compounds, so one that has been made can seem unstable, most of all where that element is among its competing phases.", "r²SCAN can give a metal moments that are too large, or that the real one lacks, and can choose the wrong order."], "caution": "Some of these results are doubtful; see the notes after them.", "values": {"sites": {"Mn": {"Vzz_1e21_V_per_m2": 0.23, "asymmetry": 0.0, "isotope": "55Mn", "quadrupole_coupling_size_MHz": 1.82, "highest_NQR_line_MHz": 0.545}, "Co": {"Vzz_1e21_V_per_m2": 1.44, "asymmetry": 0.0, "Vzz_axis": "along c", "isotope": "59Co", "quadrupole_coupling_size_MHz": 14.7, "highest_NQR_line_MHz": 3.14}, "Rh": {"Vzz_1e21_V_per_m2": 1.51, "asymmetry": 0.22}}}, "structure": {"cell": {"a": 4.255, "c": 3}, "sites": [["Mn", "1a", 0, 0, 0], ["Co", "1c", 0.5, 0.5, 0], ["Rh", "2e", 0, 0.5, 0.5]], "relaxed_in": "r²SCAN", "starting_structure": "a calculated one from the Alexandria database"}, "ground_state": {"method": "r²SCAN", "program": "dft", "energy_above_hull_meV_per_atom": 20, "magnetic_order": "ferromagnetic"}, "notes_on_the_results": {"notes": ["By Löwdin's projections, Co's d orbitals hold 7.47 electrons, and dxy + dx²−y² − (dxz + dyz)/2 − dz² is +0.03, with z along the axis of Vzz. These counts move charge from anions to cations, so they compare only between sites with like neighbours, and to about 0.03 electron. A positive imbalance makes Vzz more positive, but uneven p orbitals, which aren't counted, often outweigh it.", "At Mn and Rh, a coarser mesh of k-points may change the gradient by up to a quarter, or by 0.04 × 10²¹ V/m² where it is small.", "The remaining notes are on the crystal's structure and ground state.", "The crystal's relaxation moved far from the starting structure.", "The ground state leaves out spin–orbit coupling, which is strong on Rh, and can change or remove the moments, and with them the order and any gap."]}, "run_times": {"this_property": ["r²SCAN single point with electric field gradients, 2 runs (4 atoms, spin-polarised): 49 s (7,056 k-points) and 2.6 min (17,576 k-points) on 16 vCPUs (Intel Xeon).", "r²SCAN single point (4 atoms, 3,630 k-points, spin-polarised): 2.2 min on 4 vCPUs (Intel Xeon).", "Together these used 63 vCPU-minutes."]}}